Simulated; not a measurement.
{"property": "adsorption energy", "adsorbate": "iPrOH", "adsorbate_name": "isopropanol", "adsorbate_formula": "C3H8O", "surface": "bare Ru(0001)", "series": ["Adsorption of water and the alcohols, ROH, on bare Ru(0001), changing the group R", "Adsorption of iPrOH on the close-packed faces of bare metals, changing the metal", "Adsorption of iPrOH on the metals, nitrides and oxides that meet in selective deposition, changing the surface", "Adsorption of iPrOH on Ru(0001), changing how the surface is ended"], "definition": "The energy of the slab with one adsorbate, less those of the relaxed clean slab and the free adsorbate, so that a negative one means binding. It has no zero-point, thermal or spin–orbit term.", "method": "Plane-wave PAW DFT, with a dipole correction and Gaussian smearing of 0.2 eV, extrapolated to none. r²SCAN+rVV10 relaxed the slabs at a cutoff of 570 eV with a shifted 2×2 mesh, and their energies are single points with a shifted 3×3 mesh. rev-vdW-DF2 and vdW-DF2 each relaxed the lowest structure and its references again, with no search of its own (so a looser form may be lower in it) and with the slab scaled to its own lattice, at 510 eV (570 for vdW-DF2). The free adsorbate is in a box, at Γ with 0.01 eV of smearing, relaxed from a conformer that the learned potential OrbMol chose. The DFT code's cutoffs are the middle of a smooth edge, and its single points have its search for lower electronic states. The slab's runs have no spin.", "slab": "The slab was cut from the bulk crystal, with 4 atomic layers. The lowest 2 are held at the bulk's places. Its cell has 64 Ru, and one adsorbate on one side, which is 0.99 per nm².", "search": "The learned potential PET-MAD with D3 and another learned potential proposed poses from 240 starts and 48 further moves. DFT took a few steps in 10 trials, and went on to relax 4. The search was for the whole molecule, and didn't look for its reactions, whose products may lie much lower. Starts were put in contact, so a barrier may lie between the gas and a structure here.", "known_errors": "Against 16 measured energies of NH₃ and small organic molecules on Cu, Ag, Au and Pt, r²SCAN+rVV10 failed our check. It missed them by 0.22 eV on average (31% of their mean), always binding too strongly, and changes between like cases by 0.22 eV (42%). The other methods' errors in the energies were 11% in rev-vdW-DF2, 34% in vdW-DF2 and 55% in RPBE (4 cases). Against the RPA on its own structures, on Cu, Ru, Mo and TiN, r²SCAN+rVV10 bound molecules more strongly by 0.42 eV on average (44%, in 38 cases), and atoms and radicals by 0.45 eV (12%, in 17). rev-vdW-DF2 did so by 21% and 13%. In 70 random cases, two searches that were at least as thorough as this one differed by over 0.05 eV in five (by up to 1.2 eV, or about 50%), and in a sixth only one of them found a minimum with the molecule whole. So a lower structure is missed in a few per cent or more. In 25 cases, 1.3 to 2 times the area moved the energy by 0.02 eV on average (1%), and 0.19 at most. On ten metallic faces two more held layers moved CO's and O's energies by 0.06 eV on average (2%), and by 0.13 at most.", "adsorption_energy_eV": {"r²SCAN+rVV10": -1.1, "rev-vdW-DF2": -0.91, "vdW-DF2": -0.68}, "agreement": "The 3 functionals agree on the sign. They span 0.42 eV, or 38% of r²SCAN+rVV10's value.", "log10_of_the_desorption_rate_per_s": {"about": "Only an estimate, which takes the binding energy for the barrier. Its prefactor of 1e16 per second is assumed, and could be off by two or three powers of ten. Each 0.1 eV of error in the energy is about another, and r²SCAN+rVV10 mostly binds too strongly, so the true rate is probably higher, and may lie outside the range. A reaction may come first.", "150 °C": {"r²SCAN+rVV10": 3, "range_over_the_functionals": [3, 8]}, "300 °C": {"r²SCAN+rVV10": 6, "range_over_the_functionals": [6, 10]}}, "in_r²SCAN+rVV10": {"geometry": {"about": "A bond here is a distance within 0.4 Å of the sum of two covalent radii, or 0.3 Å with H.", "binding": "Its O is bonded to 1 Ru of the surface.", "bonds_to_the_surface": {"adsorbate O (which had bonds to 1 C and 1 H) to surface Ru": {"ang": [2.24], "bond_index_ICOBI": [0.23]}}, "height_of_its_lowest_O_over_the_outermost_Ru_ang": 2.28, "its_most_changed_bonds_free_and_adsorbed_ang": {"C–O": [[1.432, 1.461]], "C–C": [[1.519, 1.505], [1.513, 1.51]], "C–H": [[1.1, 1.11], [1.093, 1.1], [1.09, 1.094], [1.092, 1.091]]}, "angles_free_and_adsorbed_deg": {"at its bonded O": [[108.0], [108.5]]}, "largest_move_in_the_slab_but_for_H_ang": {"Ru": 0.04}, "shortest_distance_to_its_periodic_images_ang": 7.2}, "parts_of_the_energy_eV": {"straining_the_slab": 0.03, "straining_the_adsorbate": 0.05, "joining_the_two_in_those_shapes": -1.18}, "rVV10's_term_within_the_whole_eV": -0.4, "bader_charges_e": {"net_on_the_adsorbate's_atoms": 0.02, "at_its_closest_bonds_before_and_after": {"adsorbate O (which had bonds to 1 C and 1 H)": [-1.11, -1.11], "surface Ru": [-0.06, 0.12]}}, "dipole_of_the_free_adsorbate_debye": 1.6, "work_function_clean_and_covered_eV": [5.15, 4.12], "d_band_centre_of_the_clean_site_from_the_fermi_level_eV": {"Ru": -1.59}, "other_relaxed_structures": [{"binding": "Its O is bonded to 1 Ru of the surface.", "closest_bonds": ["adsorbate O (which had bonds to 1 C and 1 H) to surface Ru, 2.21 Å"], "energy_from_the_same_zero_eV": -1.07}], "structure": {"about": "In Å, from the slab's nearest atom, with z along the outward normal.", "cell_ang": [[10.788, 0.0, 0.0], [-5.394, 9.343, 0.0], [0.0, 0.0, 27.0]], "adsorbate": ["C -1.37 0.77 4.15", "C -1.27 -0.18 2.98", "C -1.23 -1.64 3.35", "O -0.04 0.11 2.24", "H -0.53 0.64 4.82", "H -1.41 1.81 3.81", "H -2.29 0.57 4.70", "H -2.11 0.01 2.28", "H -1.09 -2.26 2.46", "H -0.41 -1.84 4.03", "H -2.17 -1.93 3.81", "H 0.17 1.05 2.33"], "nearest_atoms_of_the_slab": ["Ru 0.00 0.00 0.00", "Ru -2.71 0.01 -0.04", "Ru -1.35 -2.36 -0.04", "Ru 1.37 2.36 -0.05", "Ru -1.35 2.37 -0.05", "Ru 1.37 -2.35 -0.04", "Ru 2.72 0.01 -0.04", "Ru 0.01 -4.67 -0.04", "Ru -4.04 2.34 -0.04", "Ru -4.04 -2.33 -0.04", "Ru -2.70 -4.67 -0.04"]}}, "as_the_other_functionals_relaxed_it": {"rev-vdW-DF2": {"lattice_longer_by_percent": 0.5, "bond_from_its_O_to_Ru_ang": 2.25}, "vdW-DF2": {"lattice_longer_by_percent": 3.6, "bond_from_its_O_to_Ru_ang": 2.37}}, "orbital_levels_from_the_vacuum_eV": {"about": "An empty level within 1.2 eV of the vacuum is left out.", "r²SCAN+rVV10": {"free_adsorbate": {"highest_filled": -6.49}}}, "runs_below": "They are those on the slab with its adsorbate, and any that ran out of memory. The references' had like inputs, and are left out with their warnings. The first steps were stopped after six on purpose, which the DFT code can call a failure.", "run_times": ["relaxations with a learned potential, and not DFT (76 atoms): 25 s on one shared H100.", "search for poses with the learned potential PET-MAD-S 1.6.0 and D3 (76 atoms): 648 s on 16 vCPUs (AMD EPYC).", "r²SCAN+rVV10 first steps from several poses in the DFT code, 3 runs (76 atoms): 444 to 699 s each on 8 vCPUs (AMD EPYC).", "r²SCAN+rVV10 relaxation, 4 runs (76 atoms): 67 to 418 s each on 8 vCPUs (AMD EPYC).", "r²SCAN+rVV10 single point, 2 runs (76 atoms): 458 to 878 s each on 8 vCPUs (Intel Xeon).", "rev-vdW-DF2 relaxation (76 atoms): 617 s on 8 vCPUs (Intel Xeon).", "rev-vdW-DF2 single point (76 atoms): 109 s on 8 vCPUs (AMD EPYC).", "vdW-DF2 relaxation (76 atoms): 816 s on 8 vCPUs (Intel Xeon).", "vdW-DF2 single point (76 atoms): 100 s on 8 vCPUs (AMD EPYC)."]}